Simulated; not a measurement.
{"formula": "BiCuMg30O32", "space_group": "P4/mmm", "property": "electric field gradients and quadrupole couplings", "method": {"name": "r²SCAN", "program": "dft", "known_error": "In our tests on 74 crystals, 83 quadrupole couplings of various elements lay typically 10% from the measured ones, and within 25% four times in five, though small ones can be far off."}, "notes": ["The gradients are for atoms at rest. Vzz is the tensor's principal value of largest size. A coupling is the size of eQVzz/h, for the isotope's tabulated quadrupole moment Q (Stone, IAEA, INDC(NDS)-0833, 2021, and for Bi arXiv:2503.19488). A site's number counts its element's sites in the structure's order. The gradients are calculated with harder PAW data than usual, which can change the gradients at elements other than Bi by about a tenth.", "Spin–orbit coupling is left out, which can move the gradients at and beside Bi. In our tests it moved some heavy elements' by next to nothing, and Bi's in Bi₂Se₃ by over half.", "The remaining notes are on the crystal's structure and ground state.", "r²SCAN binds monovalent Cu in oxides too weakly against divalent Cu and the metal, by about 0.1 eV for each Cu atom in our test against measurement. So it makes Cu₂O unstable against CuO and Cu, though the real one is stable.", "r²SCAN puts Cu's and Ag's filled d levels too high, so such a compound's gap is typically 0.8 to 1.5 eV too narrow, and can close.", "With spin–orbit coupling a gap in r²SCAN is usually too narrow, so it needn't be nearer the real one than the gap without."], "caution": "Some of these results are doubtful; see the notes after them.", "values": {"sites": {"Bi": {"Vzz_1e21_V_per_m2": 4.85, "asymmetry": 0.0, "Vzz_axis": "along c (towards a neighbouring O)", "isotope": "209Bi", "quadrupole_coupling_size_MHz": 49.4, "highest_NQR_line_MHz": 8.24}, "Cu": {"Vzz_1e21_V_per_m2": 0.24, "asymmetry": 0.0, "isotope": "63Cu", "quadrupole_coupling_size_MHz": 1.3, "highest_NQR_line_MHz": 0.648}, "Mg1": {"Vzz_1e21_V_per_m2": -1.85, "asymmetry": 0.0, "isotope": "25Mg", "quadrupole_coupling_size_MHz": 8.88, "highest_NQR_line_MHz": 2.66}, "Mg2": {"Vzz_1e21_V_per_m2": -1.99, "asymmetry": 0.0, "isotope": "25Mg", "quadrupole_coupling_size_MHz": 9.59, "highest_NQR_line_MHz": 2.88}, "Mg3": {"Vzz_1e21_V_per_m2": -0.33, "asymmetry": 0.71, "isotope": "25Mg", "quadrupole_coupling_size_MHz": 1.61, "highest_NQR_line_MHz": 0.446}, "Mg4": {"Vzz_1e21_V_per_m2": 1.87, "asymmetry": 0.06, "isotope": "25Mg", "quadrupole_coupling_size_MHz": 9.02, "highest_NQR_line_MHz": 2.7}, "Mg5": {"Vzz_1e21_V_per_m2": -0.61, "asymmetry": 0.94, "isotope": "25Mg", "quadrupole_coupling_size_MHz": 2.92, "highest_NQR_line_MHz": 0.78}, "Mg6": {"Vzz_1e21_V_per_m2": 0.148, "asymmetry": 0.77, "isotope": "25Mg", "quadrupole_coupling_size_MHz": 0.711, "highest_NQR_line_MHz": 0.196}, "Mg7": {"Vzz_1e21_V_per_m2": 0.35, "asymmetry": 0.21, "isotope": "25Mg", "quadrupole_coupling_size_MHz": 1.7, "highest_NQR_line_MHz": 0.507}, "Mg8": {"Vzz_1e21_V_per_m2": -0.27, "asymmetry": 0.6, "isotope": "25Mg", "quadrupole_coupling_size_MHz": 1.29, "highest_NQR_line_MHz": 0.366}, "O1": {"Vzz_1e21_V_per_m2": 0.138, "asymmetry": 0.0, "isotope": "17O", "quadrupole_coupling_size_MHz": 0.086, "highest_NQR_line_MHz": 0.026}, "O2": {"Vzz_1e21_V_per_m2": 0.006, "asymmetry": 0.0, "isotope": "17O", "quadrupole_coupling_size_MHz": 0.0039, "highest_NQR_line_MHz": 0.0012}, "O3": {"Vzz_1e21_V_per_m2": 0.43, "asymmetry": 0.97, "isotope": "17O", "quadrupole_coupling_size_MHz": 0.267, "highest_NQR_line_MHz": 0.071}, "O4": {"Vzz_1e21_V_per_m2": 0.29, "asymmetry": 0.71, "isotope": "17O", "quadrupole_coupling_size_MHz": 0.181, "highest_NQR_line_MHz": 0.05}, "O5": {"Vzz_1e21_V_per_m2": 0.5, "asymmetry": 0.08, "isotope": "17O", "quadrupole_coupling_size_MHz": 0.312, "highest_NQR_line_MHz": 0.093}, "O6": {"Vzz_1e21_V_per_m2": -0.71, "asymmetry": 0.08, "isotope": "17O", "quadrupole_coupling_size_MHz": 0.44, "highest_NQR_line_MHz": 0.132}, "O7": {"Vzz_1e21_V_per_m2": -0.48, "asymmetry": 0.83, "isotope": "17O", "quadrupole_coupling_size_MHz": 0.296, "highest_NQR_line_MHz": 0.08}, "O8": {"Vzz_1e21_V_per_m2": 0.183, "asymmetry": 0.66, "isotope": "17O", "quadrupole_coupling_size_MHz": 0.113, "highest_NQR_line_MHz": 0.032}}}, "structure": {"cell": {"a": 8.514, "c": 8.513}, "sites": [["Bi", "1a", 0, 0, 0], ["Cu", "1c", 0.5, 0.5, 0], ["Mg", "1b", 0, 0, 0.5], ["Mg", "1d", 0.5, 0.5, 0.5], ["Mg", "2e", 0, 0.5, 0.5], ["Mg", "2f", 0, 0.5, 0], ["Mg", "4j", 0.2608, 0.2608, 0], ["Mg", "4k", 0.252, 0.252, 0.5], ["Mg", "8s", 0.2586, 0, 0.2567], ["Mg", "8t", 0.2537, 0.5, 0.2488], ["O", "2g", 0, 0, 0.2672], ["O", "2h", 0.5, 0.5, 0.2642], ["O", "4i", 0, 0.5, 0.2545], ["O", "4l", 0.2658, 0, 0], ["O", "4m", 0.2516, 0, 0.5], ["O", "4n", 0.2388, 0.5, 0], ["O", "4o", 0.2483, 0.5, 0.5], ["O", "8r", 0.2493, 0.2493, 0.2492]], "relaxed_in": "r²SCAN", "starting_structure": "a calculated one from the Materials Project"}, "ground_state": {"method": "r²SCAN", "program": "dft", "energy_above_hull_meV_per_atom": 70, "magnetic_order": "none"}, "notes_on_the_results": {"notes": ["By Löwdin's projections, Bi's p orbital along the axis of Vzz holds 0.61 electrons, and the two across it 0.62 each on average. These counts move charge from anions to cations, so they compare only between sites with like neighbours, and to about 0.03 electron. In our tests an imbalance of under 0.2 electron followed the gradient poorly.", "Where the asymmetry is near 1, Vzz's sign and axis say little.", "The remaining notes are on the crystal's structure and ground state.", "The ground state's band edges weren't searched for again with spin–orbit coupling, so its gap with that may be too wide."]}, "run_times": {"this_property": ["r²SCAN single point with electric field gradients (64 atoms, 54 k-points, 800 eV cutoff): 22 s on 16 vCPUs (AMD EPYC).", "r²SCAN single point (64 atoms, 54 k-points): 29 s on 16 vCPUs (Intel Xeon).", "Together these used 14 vCPU-minutes."]}}